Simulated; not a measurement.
{"formula": "Zr2Ni2P3", "space_group": "C2/m", "property": "optical response and colour of a metal", "method": {"name": "r²SCAN", "program": "dft", "known_error": "In our tests on 21 metals, its reflectance near 633 nm missed the measured one by 4 percentage points in the median, but by 19 to 28 in copper, TiN and AuAl₂, and in an earlier test by 38 in VN."}, "notes": ["The spectrum is that of independent particles, without local fields or spin–orbit coupling. The free electrons' damping isn't calculated, but taken as 0.1 eV. The transitions between bands are smeared by 0.1 eV, and their lifetimes, which would smooth peaks and dips, are left out.", "A reflectance is a flat surface's at normal incidence, and the colour is that of its mirror reflection in daylight. They and ε are means over polarisations. The film is free-standing and has that mean ε, and the sunlight is AM1.5G. The sphere is far smaller than the wavelength, and a value for a range is a mean over photon energy.", "The lowest plasmon is taken as the first energy at which ε₁ rises through zero with an ε₂ under 2, or under 5 if that zero is sharp. The strongest peak of energy loss can lie far higher. Over 8 eV ε₁ often grazes zero, so the plasmon can be many eV wide, and another zero could have counted. Its energy hasn't been tested against measurement."], "values": {"unscreened_plasma_energy_of_free_electrons_eV": 2.6, "least_unscreened_plasma_energy_over_polarisations_eV": 2.54, "polarisation_of_plasmon_and_onset": "none, as they are those of the mean ε", "lowest_plasmon_eV": 19.63, "interband_onset_eV": null, "reflectance_percent": {"450 nm": 46, "550 nm": 47, "633 nm": 48, "650 nm": 48}, "permittivity_at_633_nm": {"ε1": 3.3, "ε2": 17}, "interband_ε2": {"0.5 eV": 64, "0.75 eV": 45, "1 eV": 32, "1.25 eV": 30, "1.5 eV": 23, "2 eV": 17, "3 eV": 14, "5 eV": 9.5}, "colour_CIELAB": {"L*": 74, "a*": 0, "b*": 1, "C*": 1}, "sunlight_absorbed_by_an_opaque_piece_percent": 47, "daylight_through_a_10_nm_film_percent": 27, "width_of_hyperbolic_range_eV": 0.0, "absorption_of_a_small_sphere_in_water_um2_per_um3": {"400 to 700 nm": 14, "700 to 1350 nm": 5.6}, "mean_interband_ε2_from_800_to_2500_nm": 37}, "structure": {"cell": {"a": 13.453, "b": 3.659, "c": 10.34, "beta": 124.09}, "sites": [["Zr", "4i", 0.1023, 0, 0.4492], ["Zr", "4i", 0.2384, 0, 0.8471], ["Ni", "4i", 0.0902, 0, 0.164], ["Ni", "4i", 0.4516, 0, 0.1862], ["P", "4i", 0.1073, 0, 0.9634], ["P", "4i", 0.3374, 0, 0.6874], ["P", "4i", 0.4098, 0, 0.3643]], "relaxed_in": "r²SCAN", "starting_structure": "a calculated one from the Alexandria database"}, "ground_state": {"method": "r²SCAN", "program": "dft", "energy_above_hull_meV_per_atom": 30, "magnetic_order": "none"}, "notes_on_the_results": {"notes": ["The free electrons' plasma energy is 2.60 eV (2.7 at 8° from c, 2.6 nearly perpendicular to the bc plane and 2.5 along b). The mean ε₁ first rises through zero at 0.50 eV, but with an ε₂ of 69 that is too damped to count as a plasmon. The lowest zero that is sharp, or has little loss, is the plasmon at 19.63 eV.", "The mean ε₂ of the transitions between bands is already over 1 at 0.3 eV, the lowest energy that is looked at, so no onset is given. A clear window, in which it stays under 1 just above the plasmon, is looked for only where the plasmon lies under 5 eV.", "At 633 nm, depending on the polarisation, the reflectance runs from 46 to 50%, a contrast of 3 points by the unrounded values.", "The absorption of a small sphere of it in water has no strong, clear peak between 0.5 and 5 eV, but rises to 45 μm² per μm³ by 5 eV. The sphere's plasmon needs ε₁ near −3.5 and a small ε₂.", "From 0.3 eV, the lowest energy that is looked at, to 1.08 eV, ε₁ is negative for one polarisation and positive for another, and that is the widest of several such stretches. But to count as hyperbolic it has to be larger in size than ε₂ in both, and no such range is 0.05 eV wide. Within that stretch it comes nearest at 0.82 eV, where ε is −8.4 + 34i at 50° from a and 9.8 + 42i at 16° from c."]}, "run_times": {"this_property": ["r²SCAN single point with independent-particle optics (14 atoms, 300 k-points, 181 bands, k·p interpolation between the k-points): 88 s on 16 vCPUs (AMD EPYC)."]}}